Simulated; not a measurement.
{"film": "amorphous Ga–Zn oxide (Ga:Zn = 1:2)", "defect": "an oxygen vacancy", "method": "Plane-wave PAW DFT in VASP 6.6.1, with the potentials In_d, Ga_d_GW, Zn, O and H, at 450 eV, in a periodic amorphous cell of about 72 metal atoms, made self-consistent at the one k-point (¼, ¼, ¼). Each run begins with a rough one in PBEsol, which in a charged cell gives a BRMIX warning, as it starts from neutral atoms. Every run is a single point at a structure that r²SCAN relaxed in our DFT code, in a cell that a learned potential had quenched. A defect's structure is a minimum from a search about one site. It needn't be the lowest there, nor its charge the stable one. The cell has one defect for about 100 O, and a uniform background cancels any charge. Its O are matched to the perfect film's by the least movement, which also names any vacant site, and a distance from the defect is from the nearest of that site and its H. r²SCAN and LAK are meta-GGAs, and HSE06 is a screened hybrid. A quadrupole coupling, as NMR sees it, is C_Q = eQV_zz/h, where V_zz is the largest principal value in size of the electric field gradient at the nucleus, with the atoms at rest and no spin. η is that tensor's asymmetry, from 0 to 1, and near 1 the sign of C_Q means little. Q is 2.85783 for ²H, −25.58 for ¹⁷O, 772 for ¹¹⁵In, 107 for ⁷¹Ga and 122 for ⁶⁷Zn, in mb (Pyykkö, Mol. Phys. 116, 1328, 2018), the last good to 8%. The cores are frozen, so their polarisation is left out. The atoms described are any H, any hydroxyl's O, the nearest metal to any H on metal and, where electrons are trapped, the nearby metal or pair of metals whose spheres gain most s electrons in r²SCAN. Beside an H, those must also match the metals that hold the electrons in our DFT code. If that leaves no O or no metal, the most changed one is added, which is that within 4 Å whose 1s level the defect moves most, up or down. In, Ga and Zn count as bonded to O within 2.65, 2.35 and 2.5 Å, and to H within 2.45, 2.2 and 2.25, and H to O within 1.3.", "film's_making": "The film is modelled by 7 cubic, periodic and stoichiometric cells of 156 atoms, with no surface and no hydrogen of their own. A learned potential cooled each from a melt, at 30 K/ps from 1,900 to 700 K, at no pressure. Most compositions were cooled more slowly, but those like this one then tend to crystallise. 1 more of this film's cells was dropped for beginning to crystallise. r²SCAN relaxed the cells to zero pressure, though a cube keeps a shear stress of about 1 GPa, and aged them: it put a vacancy (neutral, and +2) or a proton at each O, or a hydride beside each metal atom, relaxed, undid that and relaxed again, and kept any form that was over 0.04 eV lower with no O–O or metal–metal bond. A wider search can still find lower ones. A sputtered or ALD film isn't made so, and its structure may differ.", "known_errors": "Against PySCF's r²SCAN with all electrons in 11 small molecules, the gradients at In, Ga and Zn were on average 10 to 12% too small with the usual potentials, and 2 to 4% with semicore ones, which free the next s and p shells. With either they were about 4% too small at O, and 3% too large at H. In four cells of amorphous InGaZnO₄, semicore potentials raised In's by 10%, Ga's by 9% and Zn's by 4%. No value here is corrected for that. In five defects' cells with the usual potentials, a cutoff of 600 eV or four k-points moved an element's in r²SCAN by under 1% on average. No larger cell was tried, and no second code has repeated a film.", "lab_check": "Against seven measured couplings of Zn, Ga and O in crystalline oxides and hydroxides, r²SCAN's median miss was 20%, which misses our bar of 15%, LAK's 20% and HSE06's 18%. r²SCAN's were 20 to 26% too small at three Ga, 43% at the one Zn, and up to 17% too large at three O. With semicore potentials, which we tried afterwards, its median miss was 18%. We found none at In or H, or in a film.", "series": "Quadrupole couplings: oxygen vacancies in amorphous Ga–Zn oxide (Ga:Zn = 1:2)", "cell": {"name": "cell 7, site 137", "atoms_with_no_defect": "Ga24 Zn48 O84", "side_Å": 12.62, "film's_density_g/cm³": 5.14}, "charge": "+2", "metals_about_the_vacant_site_in_the_perfect_film": "Zn3", "atoms_within_4_Å_of_the_defect_or_described_below,_by_their_numbers_in_this_cell,_xyz_in_Å": "the vacant site: 0.00 0.00 0.00; O 103: -1.37 1.42 -0.41; Zn 66: -0.84 0.47 -1.92; Zn 61: -0.49 2.39 1.06; Zn 30: 1.53 -2.19 0.57; O 151: 1.26 -1.31 2.19; O 81: 1.52 1.85 1.62; O 91: 2.80 0.57 -0.64; O 148: 0.13 -2.81 -0.82; Ga 6: 1.44 0.41 2.81; Zn 33: -1.61 -2.42 -1.54; Ga 3: -3.06 1.19 0.40; O 86: -1.98 -1.65 2.10; Zn 46: 2.10 0.69 -2.50; O 77: -2.17 -0.80 -2.44; O 96: -2.23 1.54 2.08; O 129: 0.39 0.37 -3.42; Zn 51: -1.77 -0.09 3.16; Ga 23: 2.97 2.15 0.35; Zn 63: -0.35 -2.54 2.65; O 136: -0.08 0.69 3.69; O 97: 2.97 -2.36 -0.68; O 123: -3.88 -0.43 0.13; Zn 67: 1.74 -2.94 -1.98", "about_this_form": ["The film doesn't go back once this defect is undone, so its changes include a lasting rearrangement."], "nuclei": [{"nucleus": "¹⁷O of atom 81", "is": "the most changed O within 4 Å", "neighbours_(and_how_many_O_each_metal_has)": "Ga at 1.87 Å (4 O), Ga at 1.95 Å (4 O), Zn at 2.07 Å (4 O), Zn at 2.16 Å (4 O)", "from_the_defect_Å": 2.89, "in_the_perfect_film": "Ga at 1.80 Å (4 O), Ga at 1.83 Å (4 O), Zn at 1.96 Å (4 O)", "moved_from_there_Å": 0.68, "in_the_perfect_film_in_r²SCAN": {"C_Q_MHz": 5.36, "η": 0.64}, "C_Q_MHz": {"r²SCAN": 2.81, "LAK": 2.66, "HSE06": 2.93}, "η": {"r²SCAN": 0.86, "LAK": 0.87, "HSE06": 0.86}}, {"nucleus": "⁶⁷Zn of atom 66", "is": "the most changed metal within 4 Å", "neighbours": "O at 1.86, 1.91 and 1.94 Å; nearest metal Zn at 2.76 Å", "from_the_defect_Å": 2.15, "in_the_perfect_film": "O at 1.92, 1.96, 2.01 and 2.01 Å; nearest metal Zn at 2.91 Å", "moved_from_there_Å": 0.27, "in_the_perfect_film_in_r²SCAN": {"C_Q_MHz": -14.9, "η": 0.99}, "C_Q_MHz": {"r²SCAN": 51.3, "LAK": 52.1, "HSE06": 52.4}, "η": {"r²SCAN": 0.31, "LAK": 0.3, "HSE06": 0.35}}], "other_atoms_within_4_Å": {"columns": "the atom (and its neighbours), its distance from the defect in Å, C_Q in MHz in the perfect film in r²SCAN, the same here in r²SCAN, LAK and HSE06, and η here in r²SCAN", "rows": ["O 103 (GaZn2, was Ga2Zn2) 2.01 -3.05 5.51 5.09 5.71 0.33", "Zn 61 (4 O) 2.66 32.5 -24.0 -24.3 -25.0 0.24", "Zn 30 (4 O) 2.73 36.6 -30.5 -30.6 -32.0 0.95", "O 151 (GaZn3, was Ga2Zn2) 2.85 -3.73 2.17 1.97 2.25 0.86", "O 91 (Ga2Zn) 2.92 6.01 4.73 4.37 4.90 0.44", "O 148 (Zn4) 2.93 3.18 2.22 2.07 2.30 0.66", "Ga 6 (4 O) 3.18 17.8 -13.4 -13.4 -14.3 0.88", "Zn 33 (4 O, was 3 O) 3.29 51.0 29.6 30.3 30.3 0.43", "Ga 3 (4 O) 3.31 26.8 19.8 19.8 20.6 0.46", "O 86 (GaZn2) 3.33 4.97 5.35 4.93 5.55 0.70", "Zn 46 (4 O) 3.33 25.6 21.0 21.2 21.4 0.73", "O 77 (GaZn2) 3.36 -5.25 6.18 5.78 6.37 0.76", "O 96 (GaZn3) 3.41 -1.21 1.38 1.37 -1.43 0.98", "O 129 (Zn4) 3.46 5.23 5.83 5.58 5.94 0.39", "Zn 51 (4 O) 3.62 8.5 25.2 25.7 25.4 0.69", "Ga 23 (4 O) 3.68 -7.2 12.6 12.6 13.2 0.61", "Zn 63 (4 O, was 3 O) 3.69 53.1 27.1 27.6 27.4 0.19", "O 136 (GaZn2) 3.75 -3.75 4.83 4.53 5.00 0.81", "O 97 (GaZn2) 3.85 4.76 3.50 3.29 3.61 0.75", "O 123 (Ga2Zn) 3.91 4.62 5.27 4.91 5.47 0.47", "Zn 67 (3 O, was 4 O) 3.94 20.1 47.9 48.5 48.7 0.60"]}, "run_times": ["r²SCAN ground state, with core levels and field gradients, in VASP, 2 runs (155 to 156 atoms): 395 to 470 s each on 16 vCPUs (AMD EPYC, Intel Xeon).", "LAK ground state, with core levels and field gradients, in VASP (155 atoms): 516 s on 16 vCPUs (AMD EPYC).", "HSE06 ground state, with core levels and field gradients, in VASP (155 atoms): 3,133 s on 16 vCPUs (AMD EPYC)."]}